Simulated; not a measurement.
{"film": "amorphous In–Ga–Zn oxide (In:Ga:Zn = 4:1:1)", "defect": "an added O₂ molecule", "series": "O₂ molecules in amorphous In–Ga–Zn oxide (In:Ga:Zn = 4:1:1), from site to site", "method": "Plane-wave PAW DFT in our DFT code, at the one k-point (¼, ¼, ¼) and at the film's own fixed lattice. r²SCAN found the structures, with the middle of a smooth cutoff at 330 eV in the searches and then at 540 eV. HSE06, DD-PBE0 and HISS are single points at those structures, at 510 eV. DD-PBE0 has 1/ε∞ = 0.257 of exact exchange, by the film's calculated ε∞, and HISS is a double range-separated hybrid. An even number of electrons was relaxed without spin, and then tested for a lower magnetic state in r²SCAN, but not in the hybrids. \"HSE06, relaxed\" is no single point, but has each structure converged again in HSE06. At each charge DFT relaxed starting structures about the site. Where a first round of those gave a form of the wanted sort, with an even number of electrons, a learned potential proposed more. The lowest form of that sort was taken, which needn't be the lowest in the cell. Where hops were searched, it then settled, step by step, into any lower minimum that it reaches with its charge kept, either over less than 0.2 eV or, if that minimum is no hop away, by a way no higher than its lowest hop. The film wasn't annealed about it. The two added O stay bonded: as a molecule at 0, a superoxide at −1 and a peroxide at −2. Unlike other even forms, the molecule was relaxed with spin, as a triplet, and has to keep at least 1.4 of its spin of 2 on its own atoms. Two separate added O may lie lower, and so may the charge −4, as two oxide ions. The first starts lay within about 3.5 Å of the chosen O, and were followed wherever they relaxed to. No dispersion correction was added, which would lower a molecule's energy in the film. Its turning and rattling are treated as harmonic vibrations, which is crude in a wide void. A formation energy has the Fermi level at the same method's conduction edge, counts O from ½O₂ at rest, and has Kumagai and Oba's correction for a charge's images. A level (q/q′) is the Fermi level at which those charges' lowest forms tie. Unless they say otherwise, levels are counted from the same method's conduction edge in the perfect cell, with its atoms at rest, so a positive one is in the band. The valence edge is that cell's highest filled level, and a level under it means that the holes would rather be in the band. Two charges' forms may lie at different places, and what is calculated from both then includes the energy of that move. The edges are from a 2×2×2 mesh through Γ. Electrons that spread over more than a quarter of the atoms are the band's, and give no value. Atoms' charges and spins, lengths and harmonic wavenumbers are r²SCAN's, the last with all but the defect's own atoms held. A free energy adds the ideal gases, those atoms' modes and an O₂'s spin states, less the chosen O's three modes for each O of the film that those atoms include or replace, and no other change in the film's vibrations or edges. To see whether the glass itself had relaxed, each of r²SCAN's forms was undone and relaxed, which can miss a gain. A form one hop away wasn't, and may include one. It's the end of a hop that was recorded, and others may end lower. In, Ga and Zn count as bonded to O, F or N within 2.65, 2.35 and 2.5 Å, and to Cl within 0.35 more. Two anions are bonded within 2.1 Å, or 2.3 with Cl. A metal's count of O leaves out an added O₂. Its bond to O is broken or made if it passes that length by 0.15 Å on both sides. Coordinates are in Å from the middle of the defect's anions, or from the O that has most of a lone hole, as are a form's distances to the chosen site and to other forms. The film's change leaves out any atom that is added or taken out, with its bonds.", "film's_making": "The film is modelled by 7 cubic, periodic and stoichiometric cells of 174 atoms, with no surface and no hydrogen of their own. A learned potential cooled each from a melt, at 10 K/ps from 1,900 to 700 K, at no pressure. 1 more of this film's cells was dropped for beginning to crystallise. r²SCAN relaxed the cells to zero pressure, though a cube keeps a shear stress of about 1 GPa, and aged them: it put a vacancy (neutral, and +2) or a proton at each O, or a hydride beside each metal atom, relaxed, undid that and relaxed again, and kept any form that was over 0.04 eV lower with no O–O or metal–metal bond. A wider search can still find lower ones. A sputtered or ALD film isn't made so, and its structure may differ.", "known_errors": "At 30 sites of ten such defects in three compositions, r²SCAN's search was repeated with up to twice the starts and other random shakes. Of their 55 forms, 51 kept their energy within 0.05 eV. The other four differed by 0.3 to 0.5 eV (20 to 35% of r²SCAN's mean gap), two each way, so a search can miss a lower form. In cells four times as large, relaxed again in r²SCAN at the lower cutoff and with no new search, 55 formation energies moved by 0.13 eV, and 39 levels by 0.12 (root mean squares; both about 9% of that gap). Those of charged added O, of two holes and of two trapped electrons moved by up to 0.5. At the same structures, 16 r²SCAN levels differed in VASP by 0.04 eV, and 47 formation energies by 0.08 (root mean squares; 3 and 6% of that gap). From each method's conduction edge, 27 two-electron levels of added O, and of N, F or Cl in an O's place, lay on average 0.60 eV higher in r²SCAN than in the RPA with G₀W₀'s edge, and 0.42 higher in HSE06 (20 and 14% of G₀W₀'s gap). DD-PBE0's and HISS's differed from the RPA's by 2 and 4% of it (root mean squares).", "lab_check": "No energy or level of this defect in an amorphous film was compared with a measurement, so those and their trends with composition are unchecked. We found no sound measured energy of a peroxide of In, Ga or Zn. In crystals, the enthalpies of making Li₂O₂, SrO₂ and BaO₂ from their metals' oxides and O₂ were compared with measured ones, at 298 K and with r²SCAN's harmonic modes. HSE06's were too high by 0.29 eV for each added O (a root mean square; 49% of their size), which misses our bar of 0.2 eV, DD-PBE0's by 49%, HISS's by 41% and r²SCAN's by 27%. HSE06's changes between metals were off by 17% of the measured changes, within our bar of 50%. HSE06's gap of amorphous InGaZnO₄ is 21% under measured ones, and DD-PBE0's and HISS's are 8 to 9% over.", "cell": {"atoms": "In48 Ga12 Zn12 O102", "side_Å": 13.05, "film's_density_g/cm³": 6.37}, "site": "cell 4, site 170, an O that was chosen beside its cell's widest void", "cell's_gap_eV": {"r²SCAN": 1.27, "HSE06": 2.29, "DD-PBE0": 3.04, "HISS": 3.21, "HSE06, relaxed": 2.35}, "calculated_static_permittivity_in_the_correction": 14.0, "charges": [{"charge": "0", "starting_structures": "28, of which 3 shared their charge with a band, or had another spin on the molecule", "it_is": "a triplet O₂ molecule", "bonds": ["O–O at 1.217 Å"], "its_anions": [{"atom": "O", "its_metals_(and_how_many_O_each_has)": "none", "Bader_charge_e": -0.06, "spin": 0.9}, {"atom": "O", "its_metals_(and_how_many_O_each_has)": "In at 2.48 Å (5 O)", "Bader_charge_e": -0.12, "spin": 0.84}], "from_the_chosen_site_Å": 2.47, "film's_change": {"furthest_move": "O by 1.29 Å", "move_over_0.5_Å": "5 O, 1 In and 2 Zn", "bonds_broken": "2 In–O, 2 Ga–O and 1 Zn–O", "bonds_made": "4 In–O and 2 Zn–O"}, "atoms_within_3.5_Å_xyz": "O -0.02 0.21 -0.57; O 0.02 -0.21 0.57; O 0.76 2.53 0.13; O -2.41 1.05 -0.34; In 0.29 -2.68 0.49; O -1.63 -2.24 -0.26; O 2.74 -0.65 0.35; O 1.22 -2.16 -1.59; In 2.49 -0.25 -1.74; In 2.61 1.33 1.03; In -2.70 -0.73 -1.44; In -1.29 2.84 -0.43; O 1.20 1.41 2.62; O 0.96 0.03 -3.12; O 0.37 -2.02 2.63; In -0.19 0.01 3.43", "its_own_atoms'_wavenumbers_cm⁻¹": [1472, 235, 224, 173, 161, 127], "formation_energy_eV": {"r²SCAN": 0.98, "HSE06": 1.56, "DD-PBE0": 1.54, "HISS": 1.49, "HSE06, relaxed": 1.55}, "to_add_for_a_free_energy_eV": {"against": "0.2 bar of O₂", "100 °C": 0.66}}, {"charge": "−1", "starting_structures": "14, of which 2 shared their charge with a band, or had another spin on the molecule", "it_is": "a superoxide ion", "bonds": ["O–O at 1.332 Å"], "its_anions": [{"atom": "O", "its_metals_(and_how_many_O_each_has)": "In at 2.48 Å (5 O)", "Bader_charge_e": -0.38, "spin": 0.48}, {"atom": "O", "its_metals_(and_how_many_O_each_has)": "In at 2.20 Å (5 O), In at 2.55 Å (6 O)", "Bader_charge_e": -0.46, "spin": 0.4}], "from_the_chosen_site_Å": 2.49, "film's_change": {"furthest_move": "O by 1.51 Å", "move_over_0.5_Å": "4 O and 1 In", "bonds_broken": "2 In–O, 1 Ga–O and 1 Zn–O", "bonds_made": "3 In–O and 1 Zn–O"}, "atoms_within_3.5_Å_xyz": "O -0.21 0.16 -0.61; O 0.21 -0.16 0.61; In 0.46 -2.33 0.84; O 0.61 2.50 0.65; O -2.55 0.85 0.10; In -2.42 -0.89 -1.03; In 2.39 -0.45 -1.40; O 2.57 -1.04 0.78; In 2.31 1.02 1.44; O -1.58 -2.45 0.20; O 1.21 -2.32 -1.31; In -1.43 2.61 0.02; O 1.03 -0.25 -2.98; O 2.75 1.50 -0.66; Ga 1.39 2.94 -1.03; Ga 0.15 -1.95 -2.81", "its_own_atoms'_wavenumbers_cm⁻¹": [1136, 444, 292, 238, 216, 142], "highest_filled_Kohn–Sham_level,_where_it's_over_the_valence_edge_and_lies_at_the_defect,_from_the_conduction_edge_eV": {"r²SCAN": -0.73, "HSE06": -1.87, "DD-PBE0": -2.65, "HSE06, relaxed": -1.77}, "formation_energy_eV": {"r²SCAN": 0.63, "HSE06": 0.96, "DD-PBE0": 0.6, "HISS": 0.37, "HSE06, relaxed": 0.91}, "of_which_the_images'_correction_in_r²SCAN_eV": 0.06, "to_add_for_a_free_energy_eV": {"against": "0.2 bar of O₂", "100 °C": 0.71}}, {"charge": "−2", "starting_structures": "40", "it_is": "a peroxide ion", "bonds": ["O–O at 1.472 Å"], "its_anions": [{"atom": "O", "its_metals_(and_how_many_O_each_has)": "Zn at 2.07 Å (3 O), In at 2.30 Å (5 O), In at 2.40 Å (5 O)", "Bader_charge_e": -0.7}, {"atom": "O", "its_metals_(and_how_many_O_each_has)": "In at 2.15 Å (5 O), In at 2.16 Å (5 O)", "Bader_charge_e": -0.7}], "from_the_chosen_site_Å": 3.13, "film's_change": {"furthest_move": "O by 1.90 Å", "move_over_0.5_Å": "2 O and 1 Zn", "bonds_broken": "4 In–O and 2 Zn–O", "bonds_made": "2 In–O and 2 Zn–O"}, "atoms_within_3.5_Å_xyz": "O -0.35 0.64 -0.09; O 0.35 -0.64 0.09; In 2.28 -0.08 -0.68; In -0.44 -1.39 1.94; Zn -1.79 1.11 1.33; O 0.71 0.07 -2.54; O -2.48 -0.69 1.00; In 0.57 2.66 0.50; In -1.24 1.02 -2.29; O 1.98 2.01 -0.91; O 1.81 0.65 2.40; O -1.65 2.61 0.15; O -0.98 0.39 2.95; O -2.53 -0.54 -1.91; O 2.31 -2.16 -1.19; O 0.21 -3.29 1.06", "its_own_atoms'_wavenumbers_cm⁻¹": [856, 539, 429, 405, 287, 244], "formation_energy_eV": {"r²SCAN": 0.61, "HSE06": 0.71, "DD-PBE0": 0.03, "HISS": -0.37, "HSE06, relaxed": 0.61}, "of_which_the_images'_correction_in_r²SCAN_eV": 0.33, "to_add_for_a_free_energy_eV": {"against": "0.2 bar of O₂", "100 °C": 0.78}}], "between_the_charges'_forms_in_r²SCAN_Å": {"0 and −1": 0.5, "0 and −2": 2.1, "−1 and −2": 2.3}, "levels_from_the_conduction_edge_eV": {"(0/−2)": {"r²SCAN": -0.18, "HSE06": -0.43, "DD-PBE0": -0.76, "HISS": -0.93, "HSE06, relaxed": -0.47}, "(0/−1)": {"r²SCAN": -0.35, "HSE06": -0.6, "DD-PBE0": -0.94, "HISS": -1.12, "HSE06, relaxed": -0.63}, "(−1/−2)": {"r²SCAN": -0.01, "HSE06": -0.25, "DD-PBE0": -0.58, "HISS": -0.74, "HSE06, relaxed": -0.3}}, "correlation_energy_U,_the_second_electron's_level_less_the_first's_eV": {"r²SCAN": 0.34, "HSE06": 0.35, "DD-PBE0": 0.36, "HISS": 0.37, "HSE06, relaxed": 0.33}, "stablest_of_these_charges_at_the_conduction_edge,_before_any_hop": {"r²SCAN": "−2", "HSE06": "−2", "DD-PBE0": "−2", "HISS": "−2", "HSE06, relaxed": "−2"}, "those_methods_agree_on_it": true, "notes": ["At charge −1, the film doesn't go back once the defect is undone, but in r²SCAN stays 0.07 eV over where it began.", "At charge −2, the film doesn't go back once the defect is undone, but in r²SCAN stays 0.07 eV over where it began."], "note_on_the_runs": "A run of rough relaxations has up to four, with the time of all and the steps of the longest.", "run_times": ["rough r²SCAN relaxations of a search, in our DFT code, 8 runs (174 to 176 atoms): 46 to 4,574 s each on 8 vCPUs (AMD EPYC, Intel Xeon).", "rough r²SCAN relaxations of a search, in our DFT code, 31 runs (174 to 176 atoms): 172 to 1,637 s each on 4 vCPUs (AMD EPYC, Intel Xeon).", "relaxations with a learned potential, and not DFT, 2 runs (176 atoms): 7 s each on one shared H100.", "r²SCAN relaxation and single point, in our DFT code (176 atoms): 582 s on 16 vCPUs (Intel Xeon).", "single points in HSE06, DD-PBE0, HISS, with the search for lower states, in our DFT code, 2 runs (176 atoms): 55 to 226 s each on one H100.", "HSE06 relaxation and single point, in our DFT code, 2 runs (176 atoms): 24 to 119 s each on one H100.", "r²SCAN force constants by finite differences, in our DFT code, 4 runs (174 to 176 atoms): 219 to 3,160 s each on 8 vCPUs (AMD EPYC, Intel Xeon).", "r²SCAN relaxation and single point, in our DFT code, 5 runs (174 to 176 atoms): 210 to 1,399 s each on 8 vCPUs (AMD EPYC, Intel Xeon).", "single points in HSE06, DD-PBE0, HISS, with the search for lower states, in our DFT code (176 atoms): 8,779 s on 16 vCPUs (Intel Xeon).", "HSE06 relaxation and single point, in our DFT code (176 atoms): 1,763 s on 16 vCPUs (AMD EPYC).", "the molecule O₂ in each method, in our DFT code (2 atoms): 58 s on one H200.", "r²SCAN relaxation and single point, in our DFT code (174 atoms): 15 s on one H200.", "single points in HSE06, DD-PBE0, HISS, with the search for lower states, in our DFT code (174 atoms): 40 s on one H200.", "HSE06 relaxation and single point, in our DFT code (174 atoms): 21 s on one H200.", "single points in r²SCAN, HSE06, DD-PBE0, HISS, with the search for lower states, in our DFT code (174 atoms): 136 s on one H200.", "single points in HSE06, with the search for lower states, in our DFT code (174 atoms): 38 s on one H200."]}